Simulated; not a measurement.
{"formula": "Sr2TiO4", "space_group": "I4/mmm", "property": "core-level binding energy in X-ray photoemission", "of": {"line": "Sr 3d5/2"}, "method": {"name": "HSE06 without the valence electrons' spin–orbit coupling, with a core electron taken out of one atom in a supercell of 63 atoms, and the valence electrons relaxed (ΔSCF)", "program": "dft", "known_error": "In our tests without moments, this calculation in HSE06 put 15 measured lines of elements past Ti too low by 0.4 to 2.8 eV, so only differences between one element's crystals should be set against measurements."}, "notes": ["The hole leaves the supercell charged. The DFT code adds 0.48 eV for its periodic images, with the electrons' permittivity of 4.4 to 4.6 that it gives in r²SCAN.", "Counted from the valence band's top, an energy tells as much of that top as of the atom's charge, and a spectrum that is counted from the Fermi level would lie higher.", "The energies are the calculation's own, with no measured line to set their scale. In the supercell, the DFT code's search for a lower state of the electrons was off. Satellites, vibrations and surfaces are left out.", "The remaining notes are on the crystal's structure and ground state.", "The gap in r²SCAN is typically 20 to 30% too narrow, by our tests."], "caution": "The crystal's structure or ground state is in some doubt; see the notes after the results.", "values": {"binding_energy_from_the_valence_band_top_eV": 129.42, "counted_from": "the valence band's top"}, "structure": {"cell": {"a": 3.889, "c": 12.586}, "sites": [["Sr", "4e", 0, 0, 0.3547], ["Ti", "2a", 0, 0, 0], ["O", "4c", 0, 0.5, 0], ["O", "4e", 0, 0, 0.1578]], "relaxed_in": "r²SCAN", "starting_structure": "a measured one from the Crystallography Open Database"}, "ground_state": {"method": "r²SCAN", "program": "dft", "energy_above_hull_meV_per_atom": 0, "magnetic_order": "none"}, "notes_on_the_results": {"notes": ["The same calculation in plain r²SCAN gives 131.47 eV. Part of that difference is the core's own, and alike in all of the element's crystals.", "The energies include +0.08 eV, by which a finer search of the k-points moves their zero in the ground state's own functional.", "The remaining notes are on the crystal's structure and ground state.", "Learned potentials relaxed some other structures of this formula and put them higher, and DFT didn't calculate them, so one may still be lower."]}, "run_times": {"this_property": ["HSE06 single point (7 atoms, 36 k-points): 6 s on 16 vCPUs (AMD EPYC).", "r²SCAN DFPT permittivity and Born charges with their ground state (7 atoms, 243 k-points, 400-point k-mesh for the field's response in a reduced basis): 45 s on 16 vCPUs (AMD EPYC).", "pydefect, image-charge correction: 4 s on 4 vCPUs (AMD EPYC).", "HSE06 ΔSCF core-level binding energy from a ground state and a spin-polarised core-hole run (63 atoms, 4 k-points): 7.4 min on 16 vCPUs (AMD EPYC).", "r²SCAN single point (7 atoms, 36 k-points): 3 s on 4 vCPUs (AMD EPYC).", "r²SCAN ΔSCF core-level binding energy from a ground state and a spin-polarised core-hole run (63 atoms, 4 k-points): 31 s on 16 vCPUs (AMD EPYC).", "Together these used 2.4 vCPU-hours."]}}